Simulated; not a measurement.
{"formula": "Sr2Sb2Te", "space_group": "I4/mmm", "property": "electric field gradients and quadrupole couplings", "method": {"name": "r²SCAN+rVV10", "program": "dft", "known_error": "In our tests on 74 crystals, 83 quadrupole couplings of various elements lay typically 10% from the measured ones, and within 25% four times in five, though small ones can be far off."}, "notes": ["The gradients are for atoms at rest. Vzz is the tensor's principal value of largest size. A coupling is the size of eQVzz/h, for the isotope's tabulated quadrupole moment Q (Stone, IAEA, INDC(NDS)-0833, 2021).", "Spin–orbit coupling is left out, which can move the gradients at and beside Sb and Te. In our tests it moved some heavy elements' by next to nothing, and Bi's in Bi₂Se₃ by over half."], "caution": "Some of these results are doubtful; see the notes after them.", "values": {"sites": {"Sr": {"Vzz_1e21_V_per_m2": 0.97, "asymmetry": 0.0, "isotope": "87Sr", "quadrupole_coupling_size_MHz": 7.15, "highest_NQR_line_MHz": 1.19}, "Sb": {"Vzz_1e21_V_per_m2": -47.4, "asymmetry": 0.0, "Vzz_axis": "along c", "isotope": "121Sb", "quadrupole_coupling_size_MHz": 623, "highest_NQR_line_MHz": 187}, "Te": {"Vzz_1e21_V_per_m2": 0.19, "asymmetry": 0.0}}}, "structure": {"cell": {"a": 4.311, "c": 17.824}, "sites": [["Sr", "4e", 0, 0, 0.3971], ["Sb", "4d", 0, 0.5, 0.25], ["Te", "2a", 0, 0, 0]], "relaxed_in": "r²SCAN+rVV10", "starting_structure": "a calculated one from the Alexandria database"}, "ground_state": {"method": "r²SCAN+rVV10", "program": "dft", "energy_above_hull_meV_per_atom": 95, "magnetic_order": "none"}, "notes_on_the_results": {"notes": ["By Löwdin's projections, Sb's p orbital along the axis of Vzz holds 1.51 electrons, and the two across it 0.98 each on average. These counts move charge from anions to cations, so they compare only between sites with like neighbours, and to about 0.03 electron. In our tests such counts followed large changes of a gradient, but not always those of about 10%.", "At Sr and Te, a coarser mesh of k-points may change the gradient by up to a quarter, or by 0.04 × 10²¹ V/m² where it is small."]}, "run_times": {"this_property": ["r²SCAN+rVV10 single point with electric field gradients (5 atoms, 2,352 k-points): 8 s on 16 vCPUs (AMD EPYC).", "r²SCAN+rVV10 single point with electric field gradients (5 atoms, 1,125 k-points): 16 s on 4 vCPUs (AMD EPYC).", "r²SCAN+rVV10 single point (5 atoms, 512 k-points): 16 s on 4 vCPUs (AMD EPYC).", "Together these used 4.3 vCPU-minutes."]}}